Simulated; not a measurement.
{"step": "hfac* + CH3OH* → Hhfac* + CH3O*", "abbreviations": {"Hhfac": "hexafluoroacetylacetone (enol), C5H2O2F6", "hfac": "hexafluoroacetylacetonate, C5HO2F6"}, "face": "Ir(111)", "about": "Part of a network of reactions for the thermal atomic layer deposition of Ir on itself. The slab was cut from the crystal at rev-vdW-DF2's lattice (a = 3.859 Å), and is 11.1 Å thick, with its lowest 67% of atoms held. In rev-vdW-DF2's tests of this slab with Cl, CO and an adatom, a finer k-mesh than the energies' moved an energy of adsorption by up to 0.02 eV (1.0%), a wider cell (where the site was the same) by 0.05 eV (2.3%), and more held layers by 0.06 eV (2.9%), where the percentages are of those energies' mean size.", "method": "Plane-wave PAW DFT in our DFT code. rev-vdW-DF2 made the structures and vibrations, from starts that learned potentials proposed, and r²SCAN+rVV10, optB88-vdW and RPBE are single points on those structures. optB88-vdW is close kin to rev-vdW-DF2, so their agreement shows little, and RPBE has no dispersion, so it binds large fragments too weakly. A star marks what is adsorbed. Each fragment is alone in its cell on a clean face, where a film that grows is crowded and rough. Energies are electronic, with no zero-point energy unless they say so. The slab is Ir150, with its lowest 100 atoms held, in a cell of 1.61 nm² by 30 Å, with a dipole correction. Its k-mesh is 2×2 shifted for structures and 3×3 shifted for energies, which are extrapolated from a Gaussian smearing of 0.2 eV. Each energy had a search for lower electronic states. rev-vdW-DF2's also tested for a magnet, and the other methods have spin only where it found one. Wavenumbers are with the slab held still, so by the reduced mass the stretch of a bond to one of its atoms is too low, by up to about half where that atom is much the lighter. Reactants and products are each at their lowest found, and apart, from runs that aren't among those timed here. Atoms count as bonded within 1.22 times the sum of their covalent radii plus 0.1 Å, and hollows of different stacking aren't told apart.", "search": "The learned potential PET-MAD began 18 scans and 40 guesses with the bonds half made, and refined the lowest, which it also tried at 24 other places. Another learned potential climbed from 32 copies of the lowest tops. DFT tried 2 of the lowest paths, and a lower one may exist. Moves between sites and conformers are taken to be faster than the step. One calculator jumped between all these structures, which is the likely cause of any warning on its trajectory's energy.", "known_errors": ["Against 15 barriers of small molecules on Ru, Rh, Ir and NiAl, derived from measurements (three are those of functionals that match molecular beams, one of them RPBE), the mean absolute error was 0.41 eV (46% of the mean size) in rev-vdW-DF2, 0.50 (55%) in r²SCAN+rVV10, 0.35 (39%) in optB88-vdW and 0.16 (18%) in RPBE. On average rev-vdW-DF2 put the 7 from the gas 0.56 eV (77%) too low, the 5 splittings on the surface 0.29 eV (31%) too low and the 3 recombinations 0.28 eV (22%) too high. In rev-vdW-DF2, 29 differences between them of over 0.2 eV (0.87 on average) were 58% off, and 86% had the right sign. So rev-vdW-DF2 missed our pass mark (0.2 eV and 25%, with differences under 50% off and 85% right in sign). RPBE met it. Trends between faces are barely tested. No measured case had a halogen, a precursor or a large ligand, or was on Mo or a silicide.", "A random 162 steps were searched again on PET-MAD alone, about three times as hard and from another seed. In rev-vdW-DF2 its top was over 0.1 eV lower (about 14% of a typical barrier) in 24, and that much higher in 11. Only 10 of the lower ones were converged saddles that lead to the products, and those were at most 0.5 eV lower.", "As a test of the program alone, VASP made r²SCAN+rVV10 single points on the same structures for 1099 steps of smaller fragments without spin. Its barriers differed from our DFT code's by a mean 0.004 eV (0.6% of their mean size), and by at most 0.03."], "outcome": "The top is a saddle that was converged on DFT's forces, with a negative curvature along its mode. DFT relaxations from its two sides gave the structures before and after it. Those could stop at 0.05 eV/Å, so either may be a shelf and no true minimum.", "top_above_the_reactants_eV": {"rev-vdW-DF2": 0.01, "r²SCAN+rVV10": 0.04, "optB88-vdW": 0.01, "RPBE": 0.21, "range": "0.20 eV, of values near zero (0.03 eV without RPBE)"}, "reaction_energy_eV": {"rev-vdW-DF2": 0.13, "r²SCAN+rVV10": 0.12, "optB88-vdW": 0.15, "RPBE": 0.28, "range": "0.16 eV, 94% of their mean size (0.03 eV without RPBE)", "signs": "agree"}, "rates": {"about": "By transition-state theory, at kT/h over the highest in free energy of the top and the two sides, with no tunnelling, diffusion or count of equivalent paths. Where two fragments meet, a constant is per site, and is to be multiplied by both coverages. The adsorbate's atoms vibrate harmonically on a rigid slab, with imaginary modes and those under 50 cm⁻¹ raised to that, which understates the entropy of what is loosely bound.", "°C": [200, 300, 400], "forward": {"rev-vdW-DF2_zero_point_change_to_the_top_eV": -0.06, "rev-vdW-DF2_prefactor_over_the_top_at_300_°C_per_s": "3.0e+11", "log10_rate_constant_per_s": {"rev-vdW-DF2": [11.0, 11.3, 11.5], "r²SCAN+rVV10": [11.0, 11.3, 11.5], "optB88-vdW": [10.7, 11.1, 11.3], "RPBE": [9.4, 9.9, 10.3], "range": [1.6, 1.4, 1.2], "range_without_RPBE": [0.3, 0.2, 0.2]}}, "backward": {"rev-vdW-DF2_zero_point_change_to_the_top_eV": -0.06, "rev-vdW-DF2_prefactor_over_the_top_at_300_°C_per_s": "1.3e+12", "log10_rate_constant_per_s": {"rev-vdW-DF2": [13.0, 13.1, 13.1], "r²SCAN+rVV10": [13.0, 13.1, 13.1], "optB88-vdW": [13.0, 13.1, 13.1], "RPBE": [13.0, 13.1, 13.1], "range": [0.0, 0.0, 0.0], "range_without_RPBE": [0.0, 0.0, 0.0]}}}, "in_rev-vdW-DF2": {"apart": {"hfac*": "O to 1 Ir; C to 1 Ir (×3); O to 2 Ir", "CH3OH*": "O to 1 Ir", "CH3O*": "O to 3 Ir", "Hhfac*": "O to 1 Ir; C to 1 Ir (×3)"}, "along_the_path": {"before": {"eV_against_the_top_on_the_structures_mesh": -0.44, "parting_O19–H20_Å": 1.0, "forming_O1–H20_Å": 1.73, "bonded": "O to 1 Ir (×3); C to 1 Ir (×3)"}, "top": {"eV_against_the_top_on_the_structures_mesh": 0.0, "parting_O19–H20_Å": 1.57, "forming_O1–H20_Å": 1.05, "bonded": "O to 1 Ir (×3); C to 1 Ir (×3)"}, "after": {"eV_against_the_top_on_the_structures_mesh": -0.03, "parting_O19–H20_Å": 2.23, "forming_O1–H20_Å": 1.01, "bonded": "O to 1 Ir (×3); C to 1 Ir (×3)"}}, "at_the_top": {"bonds_to_the_slab_Å": {"O1–Ir(s)": [2.21], "C2–Ir(s)": [2.14], "C3–Ir(s)": [2.15], "C5–Ir(s)": [2.17], "O6–Ir(s)": [2.02], "O19–Ir(s)": [2.03]}, "own_bonds_Å": {"O1–C2": 1.42, "C2–C3": 1.45, "C3–C5": 1.49, "C5–O6": 1.38, "C5–C7": 1.53, "C7–F8": 1.35, "C7–F9": 1.36, "C7–F10": 1.35, "C2–C11": 1.53, "C11–F12": 1.35, "C11–F13": 1.36, "C11–F14": 1.35, "C15–O19": 1.42}, "bader_charge_e": -1.07, "bader_charges_e": {"O1": -1.04, "C2": 0.42, "C3": -0.06, "C5": 0.49, "O6": -0.95, "C7": 1.75, "F8": -0.64, "F9": -0.62, "F10": -0.64, "C11": 1.76, "F12": -0.63, "F13": -0.61, "F14": -0.64, "C15": 0.49, "O19": -0.98}, "work_function_eV": {"clean": 5.75, "with_it": 5.64}, "d_band_centre_of_the_bonded_atoms_when_clean_eV": -2.13, "largest_move_of_a_slab_atom_Å": 0.24, "wavenumbers_cm-1": "110i 59 62 66 68 72 81 84 124 168 199 211 219 227 245 256 274 304 341 351 378 400 433 473 484 506 516 549 564 608 661 691 722 752 808 899 918 965 982 1002 1058 1065 1082 1096 1102 1109 1132 1146 1181 1210 1223 1379 1389 1402 1406 2351 2786 2916 2974 3054", "structure_Å": "O1 0.00 0.00 2.15; C2 -0.38 -1.36 2.20; C3 -1.71 -1.95 2.19; H4 -1.77 -2.93 2.68; C5 -3.00 -1.23 2.06; O6 -2.80 0.14 1.94; C7 -3.96 -1.50 3.22; F8 -5.14 -0.87 3.08; F9 -3.41 -1.07 4.39; F10 -4.20 -2.83 3.37; C11 0.61 -2.05 3.14; F12 1.90 -1.78 2.84; F13 0.40 -1.61 4.40; F14 0.47 -3.40 3.15; C15 -1.92 2.94 2.90; H16 -1.81 2.56 3.93; H17 -1.82 4.04 2.90; H18 -2.95 2.69 2.55; O19 -0.93 2.33 2.10; H20 -0.67 0.80 2.30; Ir(s) 0.50 0.35 0.02; Ir(s) -0.84 -2.06 0.22; Ir(s) -3.65 -1.97 0.13; Ir(s) -2.36 0.40 -0.02; Ir(s) -0.91 2.73 0.11"}}, "notes": ["Whatever has over nine atoms other than H is in a wider cell than the rest. Each energy is taken against its own cell's clean slab.", "In rev-vdW-DF2, r²SCAN+rVV10, optB88-vdW, RPBE the top lies below the reactants or the products, so the barrier is only the rise to the higher of those."], "notes_on_the_results": {"doubts": ["The minimum just before the top, with the reactants side by side, lies 0.42 eV below them apart, so the barrier from there is that much higher."]}, "run_times": ["a search for a fragment's poses with the learned potential PET-MAD (164 atoms): 2,078 s on 16 vCPUs (Intel Xeon).", "a search for a step's saddles with the learned potential PET-MAD (170 atoms): 1,976 s on 16 vCPUs (AMD EPYC).", "rev-vdW-DF2 search for a saddle and its ends in our DFT code, with the learned potential PET-MAD choosing the steps (170 atoms): 5,974 s on 16 vCPUs (Intel Xeon).", "rev-vdW-DF2 relaxation of a slab in our DFT code (150 atoms): 177 s on 16 vCPUs (AMD EPYC).", "a run of our DFT code that needed more memory, 2 runs (150 to 170 atoms): 260 to 891 s each on 16 vCPUs (AMD EPYC, Intel Xeon).", "rev-vdW-DF2 single point on a slab in our DFT code, with a search for lower electronic states, 2 runs (150 to 170 atoms): 962 to 1,142 s each on 32 vCPUs (AMD EPYC, Intel Xeon).", "r²SCAN+rVV10 single point on a slab in our DFT code, with a search for lower electronic states, 2 runs (150 to 170 atoms): 475 to 2,467 s each on 16 vCPUs (AMD EPYC, Intel Xeon).", "optB88-vdW single point on a slab in our DFT code, with a search for lower electronic states, 2 runs (150 to 170 atoms): 189 to 524 s each on 16 vCPUs (AMD EPYC, Intel Xeon).", "RPBE single point on a slab in our DFT code, with a search for lower electronic states, 2 runs (150 to 170 atoms): 123 to 420 s each on 16 vCPUs (AMD EPYC, Intel Xeon).", "rev-vdW-DF2 single point on a slab in our DFT code, with a search for lower electronic states (150 atoms): 111 s on 16 vCPUs (AMD EPYC).", "searches for saddles and their ends with a learned potential, and not DFT (170 atoms): 31 s on one shared H100.", "rev-vdW-DF2 force constants of an adsorbate by finite differences in our DFT code, 4 runs (170 atoms): 1,626 to 5,319 s each on 16 vCPUs (AMD EPYC, Intel Xeon)."]}